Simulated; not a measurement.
{"formula": "Y8NiSe4S3", "space_group": "R-3m", "property": "electric field gradients and quadrupole couplings", "method": {"name": "r²SCAN", "program": "our DFT code", "known_error": "In our tests on 74 crystals, 83 quadrupole couplings of various elements lay typically 10% from the measured ones, and within 25% four times in five, though small ones can be far off."}, "notes": ["The gradients are for atoms at rest. Vzz is the tensor's principal value of largest size. A coupling is the size of eQVzz/h, for the isotope's tabulated quadrupole moment Q (Stone, IAEA, INDC(NDS)-0833, 2021). A site's number counts its element's sites in the structure's order.", "The gradient at Ni is less sure than the known error says. In our repeats of gradients over 0.3 × 10²¹ V/m² that passed our other checks, our DFT code's and VASP's sizes differed by over a quarter at 17 of 48 sites of Ni and 12 of 44 of Ir, against 4% of all others."], "caution": "Some of these results are doubtful; see the notes after them.", "values": {"sites": {"Y1": {"Vzz_1e21_V_per_m2": 0.12, "asymmetry": 0.0}, "Y2": {"Vzz_1e21_V_per_m2": -3.53, "asymmetry": 0.07}, "Ni": {"Vzz_1e21_V_per_m2": -0.49, "asymmetry": 0.0, "isotope": "61Ni", "quadrupole_coupling_size_MHz": 1.94, "highest_NQR_line_MHz": 0.968}, "Se1": {"Vzz_1e21_V_per_m2": 2.57, "asymmetry": 0.0}, "Se2": {"Vzz_1e21_V_per_m2": 3.86, "asymmetry": 0.33}, "S": {"Vzz_1e21_V_per_m2": 1.42, "asymmetry": 0.88, "Vzz_axis": "towards a neighbouring Y", "isotope": "33S", "quadrupole_coupling_size_MHz": 2.38, "highest_NQR_line_MHz": 1.33}}}, "structure": {"cell": {"a": 7.992, "c": 19.869}, "sites": [["Y", "6c", 0, 0, 0.2559], ["Y", "18h", 0.1592, 0.8408, 0.0754], ["Ni", "3a", 0, 0, 0], ["Se", "3b", 0, 0, 0.5], ["Se", "9d", 0.5, 0, 0.5], ["S", "9e", 0.5, 0, 0]], "relaxed_in": "r²SCAN", "starting_structure": "a calculated one from the Alexandria database"}, "ground_state": {"method": "r²SCAN", "program": "our DFT code", "energy_above_hull_meV_per_atom": 4, "magnetic_order": "none"}, "notes_on_the_results": {"notes": ["By Löwdin's projections, S's p orbital along the axis of Vzz holds 1.57 electrons, and the two across it 1.59 each on average. These counts move charge from anions to cations, so they compare only between sites with like neighbours, and to about 0.03 electron. In our tests an imbalance of under 0.2 electron followed the gradient poorly.", "At Y1, Y2, Ni, Se1 and Se2, a coarser mesh of k-points may change the gradient by up to a quarter, or by 0.04 × 10²¹ V/m² where it is small.", "Where the asymmetry is near 1, Vzz's sign and axis say little."]}, "run_times": {"this_property": ["Our DFT code, r²SCAN single point with electric field gradients, 2 runs (16 atoms): 12 s (320 k-points) and 25 s (8×8×8 k-mesh) on 16 vCPUs (AMD EPYC).", "Our DFT code, r²SCAN single point (16 atoms, 700 k-points): 23 s on 16 vCPUs (AMD EPYC).", "Together these used 16 vCPU-minutes."]}}